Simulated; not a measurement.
{"formula": "Ag3F", "space_group": "P2_1/m", "property": "electric field gradients and quadrupole couplings", "method": {"name": "r²SCAN", "program": "dft", "known_error": "In our tests on 74 crystals, 83 quadrupole couplings of various elements lay typically 10% from the measured ones, and within 25% four times in five, though small ones can be far off."}, "notes": ["The gradients are for atoms at rest. Vzz is the tensor's principal value of largest size. A site's number counts its element's sites in the structure's order."], "caution": "Some of these results are doubtful; see the notes after them.", "structure": {"cell": {"a": 5.888, "b": 2.947, "c": 7.467, "beta": 107.11}, "sites": [["Ag", "2e", 0.0697, 0.25, 0.3492], ["Ag", "2e", 0.575, 0.25, 0.3711], ["Ag", "2e", 0.783, 0.25, 0.9287], ["F", "2e", 0.3305, 0.25, 0.8542]], "relaxed_in": "r²SCAN", "starting_structure": "a calculated one from the Alexandria database"}, "values": {"sites": {"Ag1": {"Vzz_1e21_V_per_m2": -2.17, "asymmetry": 0.6, "Vzz_axis": "at 89° to its shortest bond (to F)"}, "Ag2": {"Vzz_1e21_V_per_m2": -3.07, "asymmetry": 0.99}, "Ag3": {"Vzz_1e21_V_per_m2": -4.04, "asymmetry": 0.49, "Vzz_axis": "at 41° to its shortest bond (to F)"}, "F": {"Vzz_1e21_V_per_m2": 4.91, "asymmetry": 0.58}}}, "ground_state": {"method": "r²SCAN", "program": "dft", "energy_above_hull_meV_per_atom": 59, "magnetic_order": "none"}, "notes_on_the_results": {"notes": ["At Ag1, a coarser mesh of k-points changes the gradient by 6%.", "By Löwdin's projections, Ag1's d orbitals hold 9.89 electrons, and dxy + dx²−y² − (dxz + dyz)/2 − dz² is +0.01, with z along the axis of Vzz; Ag2's d orbitals hold 9.88 electrons, and dxy + dx²−y² − (dxz + dyz)/2 − dz² is 0.00, with z along the axis of Vzz; Ag3's d orbitals hold 9.88 electrons, and dxy + dx²−y² − (dxz + dyz)/2 − dz² is 0.00, with z along the axis of Vzz. These counts move charge from anions to cations, so they compare only between sites with like neighbours, and to about 0.03 electron. A positive imbalance makes Vzz more positive, but uneven p orbitals, which aren't counted, often outweigh it.", "At F, a coarser mesh of k-points may change the gradient by up to a quarter, or by 0.04 × 10²¹ V/m² where it is small.", "Where the asymmetry is near 1, Vzz's sign and axis say little."]}, "run_times": {"this_property": ["r²SCAN single point with electric field gradients, 2 runs (8 atoms): 19 s (1,440 k-points) and 30 s (3,168 k-points) on 16 vCPUs (AMD EPYC).", "r²SCAN single point (8 atoms, 720 k-points): 18 s on 16 vCPUs (AMD EPYC).", "Together these used 18 vCPU-minutes."]}}